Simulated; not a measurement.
{"formula": "CaLa2Se3", "space_group": "P-3m1", "property": "surface energy and work function", "of": {"face": "(1 0 -1 0)", "termination": "Se (out of LaSe), with La (out of LaSe) at 1.23 Å and CaSe at 2.46 Å beneath it as cut"}, "method": {"name": "r²SCAN+rVV10 on a slab", "program": "dft", "known_error": "In our r²SCAN tests, work functions were 0.2 eV too low on average and up to 0.7 (37 faces of 16 crystals), and five elements' mean surface energies within 21% of measurement; compounds' are untested."}, "notes": ["The surface stress is rough: in our test on one face of a metal, it went from 0.8 to 1.9 N/m with the mesh and the thickness.", "The cut isn't flat, but goes round some atoms.", "The slab is bare and stoichiometric. A learned potential (PET-OMat) chose its cut and starting positions, from which r²SCAN+rVV10 relaxed it. A reconstruction may have been missed, and no other thickness was tried."], "structure": {"cell": {"a": 4.256, "c": 10.479}, "sites": [["Ca", "1a", 0, 0, 0], ["La", "2d", "1/3", "2/3", 0.3378], ["Se", "1b", 0, 0, 0.5], ["Se", "2d", "1/3", "2/3", 0.8422]], "relaxed_in": "r²SCAN+rVV10", "starting_structure": "a calculated one from the Open Quantum Materials Database", "slab": {"atoms": 24, "thickness_A": 14.7, "surface_cell": {"a": 4.26, "b": 10.48, "gamma": 90.0}}}, "values": {"surface_energy_J_per_m2": 1.14, "work_function_eV": 3.64, "tensile_surface_stress_averaged_over_directions_N_per_m": 0.4, "outer_atoms_move_out_from_slab_middle_A": {"Se": -0.26}}, "ground_state": {"method": "r²SCAN+rVV10", "program": "dft", "energy_above_hull_meV_per_atom": 22, "magnetic_order": "none"}, "notes_on_the_results": {"notes": ["The cut breaks 9.0 Ca–Se (2.96 Å) and 9.0 La–Se (2.99 to 3.10 Å) bonds per nm², for the two new faces together.", "Another cut of this face gives 1.14 J/m²."]}, "run_times": {"this_property": ["The learned potential PET-OMat, first guess at the structure, which DFT may not use (6 atoms): 8 s on 4 vCPUs (AMD EPYC).", "The learned potential PET-OMat, screening and relaxations of candidate slabs, 3 runs (at most 112 atoms): from 18 s (1 face) to 2.8 min (14 faces) on 16 vCPUs, summing to 3.5 min.", "r²SCAN+rVV10 relaxation in a fixed cell, 4 runs (cell with vacuum): from 18 s (12 atoms, 45 k-points, 4 steps) to 2.1 min (48 atoms, 20 k-points, 6 steps) on 16 vCPUs (AMD EPYC), summing to 4.1 min.", "r²SCAN+rVV10 single point, 8 runs: from 22 s (12 atoms, 728 k-points) to 1.9 min (48 atoms, 42 k-points, cell with vacuum) on 16 vCPUs, summing to 6.0 min.", "Together these used 3.6 vCPU-hours.", "These runs were for 4 cuts of its faces together."]}}